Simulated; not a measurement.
{"formula": "LiBiBr4", "space_group": "C2/m", "property": "orbital make-up of the electronic states", "method": {"name": "r²SCAN+rVV10, with Löwdin's projections of the states", "program": "our DFT code", "known_error": "In our tests on 61 crystals, our DFT code and VASP agreed within 0.05 eV on a centre and 1 point on a share nine times in ten, but another choice of orbitals often changes a share by 10 to 60% of itself, and typically moves a centre by 0.1 eV, or by 0.3 for an early metal's d and 0.7 for a metal's p."}, "notes": ["Our DFT code projects the states on free atoms' orbitals, made orthogonal by Löwdin's method, and our own script averages over energy, so counts and shares are approximate.", "A shell's centre is the mean energy of the middle 80% of its filled states, over all its element's atoms, and its marks are the means around their 10% and 90% points. Its count includes its share of the bonds, so a formally empty shell has one too.", "Energies are from the valence-band top, and states are counted down to −17 eV. A shell may have gaps between its marks, so its centre is a mean and needn't be a level. Weight in a distant band can pull a mark far out, and the centre too.", "The shares of the highest filled and the lowest empty state are means over any states that are degenerate with them. Those within 0.3 eV can differ, since a flatter band nearby can outweigh that state.", "The rest of the states lies in shells that aren't named, such as most elements' outer s, or in no orbital, as between the atoms. Most metals' empty p shells aren't projected on, so their neighbours' counts and shares take in part of that weight.", "These states are calculated without spin–orbit coupling, which would split Bi 6p and Br 4p.", "The remaining notes are on the crystal's structure and ground state.", "Without spin–orbit coupling, the gap in r²SCAN+rVV10 of a compound of Pb, Bi or Po can be far wider than the real one, as it is in PbTe and Bi₂Te₃.", "With spin–orbit coupling a gap in r²SCAN+rVV10 is usually too narrow, so it needn't be nearer the real one than the gap without."], "structure": {"cell": {"a": 14.444, "b": 4.063, "c": 6.964, "beta": 118.73}, "sites": [["Li", "2a", 0, 0, 0], ["Bi", "2d", 0, 0.5, 0.5], ["Br", "4i", 0.1321, 0, 0.8047], ["Br", "4i", 0.3809, 0, 0.7241]], "relaxed_in": "r²SCAN+rVV10", "starting_structure": "a calculated one from the Alexandria database"}, "values": {"filled_shells": {"Bi 6s": {"electrons_per_atom": 2.0, "centre_eV": -9.48, "lower_mark_eV": -12.7, "upper_mark_eV": -2.8}, "Bi 6p": {"electrons_per_atom": 2.0, "centre_eV": null, "lower_mark_eV": null, "upper_mark_eV": -2.4}, "Br 4p": {"electrons_per_atom": 5.4, "centre_eV": -1.59, "lower_mark_eV": -3.4, "upper_mark_eV": -0.3}}, "shares_within_0.3_eV_of_the_valence_band_top_percent": {"Br 4p": 92, "Bi 6s": 7, "the rest": 1}, "shares_within_0.3_eV_of_the_conduction_band_bottom_percent": {"Bi 6p": 71, "Br 4p": 19, "the rest": 11}, "shares_of_the_highest_filled_state_percent": {"Br 4p": 88, "Bi 6s": 12, "the rest": 1}, "shares_of_the_lowest_empty_state_percent": {"Bi 6p": 73, "Br 4p": 16, "the rest": 12}}, "ground_state": {"method": "r²SCAN+rVV10", "program": "our DFT code", "energy_above_hull_meV_per_atom": 17, "magnetic_order": "none"}, "notes_on_the_results": {"notes": ["Part of Bi 6p lies far down, among the s bands, which pull its lower mark down to −12.5 eV, and can pull its centre too, which comes out at −4.03 eV, so neither is given as a value."]}, "run_times": {"this_property": ["Our DFT code, r²SCAN+rVV10 single point with density of states (6 atoms, 196 k-points, 1,764-point k-mesh for the density of states): 21 s on 16 vCPUs (Intel Xeon)."]}}